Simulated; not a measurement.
{"material": "Rh(111) on Ti-ended Ti₅Si₃(0001) (Mn₅Si₃ structure)", "family": "metal films on ceramics with which they would react", "design": {"metal": "Rh(111)", "substrate": "Ti5Si3(0001):Ti"}, "interface": "Rh(111) on Ti-ended Ti₅Si₃(0001) (Mn₅Si₃ structure)", "metal_structure": "fcc", "model": "A clean film on a clean face, at 0 K. It is strained to a common cell with at least six of its atoms to a layer, and never to a smaller one or a multiple of that, even where the two lattices match, so it usually meets the face at many different sites. The work of adhesion is the work to part them, or twice the metal's surface energy if that is less. The contact angle follows from it by the Young–Dupré equation.", "method": "r²SCAN+rVV10 with PAW at 450 eV, in the DFT code. The learned potential PET-MAD searched for the face's reconstruction and the film's placing, and DFT relaxed the lowest that it found, with the ceramic's lower half held and the film's outer layers rigid. There is no dipole correction. Each material's crystal and surface energy, and an insulator's band edges, were calculated once beforehand, and aren't among this design's timed runs.", "check_against_measurements": {"summary": "This method failed its check. On 45 pairs that would react, changes in the work of adhesion were 1.3 J/m² from those of liquid drops, mostly read at second hand, where 0.45 was allowed and predicting none gives 0.94. Under half of the large changes had the right sign. The drops' works were divided by 0.78, for temperature. A real drop lies on the products of its reaction, while this film lies on the unreacted crystal. The angle was not scored, and the height and any barrier are unchecked.", "properties": {}}, "warnings": ["This face's ending names its highest atoms, or an ionic crystal's highest cation, which needn't make up its whole outer plane."], "caution": "Some of these results are doubtful; see the notes after them.", "work_of_adhesion_J_per_m2": 5.34, "work_to_part_J_per_m2": 5.46, "work_to_part_before_sides_relax_J_per_m2": 7.46, "work_to_part_by_PET_MAD_J_per_m2": 4.81, "given_back_as_sides_relax_J_per_m2": {"film": 1.82, "ceramic": 0.18}, "contact_angle_degrees": 0, "metal_surface_energy_J_per_m2": 2.67, "ceramic_surface_energy_mean_of_both_faces_J_per_m2": 2.35, "first_layer_above_highest_ceramic_atom_angstrom": 1.05, "first_layer_to_nearest_ceramic_atom": {"Rh–Ti": {"least_angstrom": 2.3, "mean_angstrom": 2.5, "film_atoms": 7, "film_atoms_near_the_least": 4, "near_means_within_angstrom": 0.35}, "Rh–Si": {"least_angstrom": 2.43, "mean_angstrom": 2.86, "film_atoms": 7, "film_atoms_near_the_least": 3, "near_means_within_angstrom": 0.35}}, "in_the_top_angstrom_of_a_cell_of_the_bare_face": "2 Ti", "area_angstrom2": 47.8, "film_principal_strains": [0.0486, 0.0486], "angle_as_laid_between_film_shortest_in_plane_bond_and_face_shortest_repeat_degrees": 19.1, "k_mesh": [4, 4, 1], "crystals": ["Ti₅Si₃ is indexed in P63/mcm, with a = 7.432 Å, c = 5.100 Å, as DFT relaxed it. It started from the Crystallography Open Database's entry 1541130, which PET-MAD relaxed first."], "structure_relaxed_by_PET_MAD": {"cell_angstrom": [[-3.716, 6.436, 0.0], [-7.432, 0.0, 0.0], [0.0, 0.0, 27.684]], "elements": ["Ti", "Ti", "Ti", "Si", "Si", "Si", "Ti", "Ti", "Ti", "Ti", "Ti", "Si", "Si", "Si", "Ti", "Ti", "Ti", "Ti", "Ti", "Si", "Si", "Si", "Ti", "Ti", "Ti", "Ti", "Ti", "Si", "Si", "Si", "Ti", "Ti", "Rh", "Rh", "Rh", "Rh", "Rh", "Rh", "Rh", "Rh", "Rh", "Rh", "Rh", "Rh", "Rh", "Rh", "Rh", "Rh", "Rh", "Rh", "Rh", "Rh", "Rh", "Rh", "Rh", "Rh", "Rh", "Rh", "Rh", "Rh"], "positions_angstrom": [[-5.559, 0.001, 5.673], [-4.653, 4.814, 5.672], [-8.368, 1.624, 5.672], [-2.872, 0.001, 5.5], [-5.994, 2.489, 5.5], [-9.71, 3.949, 5.503], [-3.716, 2.146, 6.614], [-7.43, 4.292, 6.614], [-1.835, 0.001, 8.087], [-6.514, 1.591, 8.088], [-10.229, 4.846, 8.089], [-4.486, 0.0, 8.052], [-5.188, 3.886, 8.053], [-8.904, 2.551, 8.052], [-7.432, 4.291, 9.327], [-3.716, 2.145, 9.327], [-5.58, -0.001, 10.613], [-4.64, 4.833, 10.614], [-0.925, 1.604, 10.615], [-2.92, 0.002, 10.624], [-5.97, 2.53, 10.624], [-2.256, 3.905, 10.625], [-3.716, 2.147, 11.908], [-7.432, 4.291, 11.902], [-1.856, 0.004, 13.244], [-6.501, 1.611, 13.245], [-2.789, 4.832, 13.244], [-8.191, 6.449, 13.192], [-5.184, 3.872, 13.194], [-1.488, 2.558, 13.195], [-7.431, 4.295, 14.466], [-3.718, 2.147, 14.611], [-16.959, 9.019, 15.66], [-14.192, 6.554, 15.661], [-15.737, 11.486, 15.253], [-13.444, 10.182, 15.659], [-19.349, 7.891, 15.256], [-20.653, 12.817, 15.253], [-18.584, 10.73, 16.788], [-16.565, 10.399, 17.909], [-14.866, 8.589, 17.644], [-12.708, 6.596, 17.796], [-14.217, 11.452, 17.799], [-19.881, 9.154, 17.911], [-17.666, 7.716, 17.802], [-19.295, 12.647, 17.911], [-17.521, 11.961, 19.997], [-15.397, 10.122, 19.997], [-13.274, 8.283, 19.997], [-11.151, 6.444, 19.997], [-20.175, 11.042, 19.997], [-18.052, 9.203, 19.997], [-15.928, 7.364, 19.997], [-16.459, 8.896, 22.184], [-14.336, 7.057, 22.184], [-15.928, 11.654, 22.184], [-13.805, 9.816, 22.184], [-19.113, 7.977, 22.184], [-20.706, 12.574, 22.184], [-18.582, 10.735, 22.184]]}, "structure_relaxed_by_DFT": {"cell_angstrom": [[-3.716, 6.436, 0.0], [-7.432, 0.0, 0.0], [0.0, 0.0, 27.684]], "elements": ["Ti", "Ti", "Ti", "Si", "Si", "Si", "Ti", "Ti", "Ti", "Ti", "Ti", "Si", "Si", "Si", "Ti", "Ti", "Ti", "Ti", "Ti", "Si", "Si", "Si", "Ti", "Ti", "Ti", "Ti", "Ti", "Si", "Si", "Si", "Ti", "Ti", "Rh", "Rh", "Rh", "Rh", "Rh", "Rh", "Rh", "Rh", "Rh", "Rh", "Rh", "Rh", "Rh", "Rh", "Rh", "Rh", "Rh", "Rh", "Rh", "Rh", "Rh", "Rh", "Rh", "Rh", "Rh", "Rh", "Rh", "Rh"], "positions_angstrom": [[-5.559, 0.001, 5.673], [-4.653, 4.814, 5.672], [-8.368, 1.624, 5.672], [-2.872, 0.001, 5.5], [-5.994, 2.489, 5.5], [-9.71, 3.949, 5.503], [-3.716, 2.146, 6.614], [-7.43, 4.292, 6.614], [-1.835, 0.001, 8.087], [-6.514, 1.591, 8.088], [-10.229, 4.846, 8.089], [-4.486, 0.0, 8.052], [-5.188, 3.886, 8.053], [-8.904, 2.551, 8.052], [-7.432, 4.291, 9.327], [-3.716, 2.145, 9.327], [-5.585, -0.001, 10.585], [-4.64, 4.84, 10.585], [-0.921, 1.601, 10.584], [-2.916, 0.005, 10.607], [-5.97, 2.524, 10.607], [-2.262, 3.91, 10.608], [-3.717, 2.146, 11.9], [-7.433, 4.292, 11.876], [-1.863, -0.0, 13.182], [-6.504, 1.614, 13.18], [-2.784, 4.826, 13.18], [-8.188, 6.446, 13.177], [-5.189, 3.87, 13.174], [-1.489, 2.56, 13.174], [-7.432, 4.29, 14.428], [-3.717, 2.149, 14.561], [-16.954, 9.006, 15.624], [-14.188, 6.564, 15.622], [-15.733, 11.455, 15.227], [-13.454, 10.182, 15.627], [-19.376, 7.899, 15.227], [-20.637, 12.833, 15.227], [-18.58, 10.734, 16.724], [-16.588, 10.409, 17.831], [-14.863, 8.583, 17.647], [-12.728, 6.638, 17.747], [-14.256, 11.416, 17.747], [-19.854, 9.164, 17.831], [-17.625, 7.705, 17.746], [-19.31, 12.618, 17.83], [-17.52, 11.956, 19.904], [-15.397, 10.118, 19.904], [-13.274, 8.279, 19.904], [-11.15, 6.44, 19.904], [-20.175, 11.037, 19.904], [-18.051, 9.198, 19.904], [-15.928, 7.359, 19.904], [-16.459, 8.892, 22.091], [-14.335, 7.053, 22.091], [-15.928, 11.65, 22.091], [-13.804, 9.811, 22.091], [-19.113, 7.972, 22.091], [-20.706, 12.569, 22.091], [-18.582, 10.73, 22.091]]}, "work_of_adhesion_is_capped": "The calculated work to part is larger than the metal's own work of cohesion, so the work of adhesion is the latter. The work to part is the interface's, and a margin of under about 0.1 J/m² doesn't settle which would break first.", "notes_on_the_results": {"known_limit": "The work to part is the strained film's, while the metal's surface energy is the unstrained one. The contact angle, the cap on the work of adhesion and any interface energy therefore mix the two, and may be biased where the strain changes the film's area by over 5%, as it does in this cell. The size of that bias wasn't calculated. ", "warnings": ["The ceramic itself would cleave for less than the work of adhesion, at 4.70 J/m².", "By PET-MAD's energies of known phases, these two would react, by 0.52 eV an atom. This is their contact before any new phase has grown."]}, "run_times": ["search of a film's placings with PET-MAD (60 atoms): 76 s on 16 vCPUs (AMD EPYC).", "r²SCAN+rVV10 relaxation of a slab, 5 runs (28 to 60 atoms): 35 to 464 s each on 16 vCPUs (Intel Xeon)."]}